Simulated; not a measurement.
{"formula": "Nb4SnC2P", "space_group": "P-6m2", "property": "electric field gradients and quadrupole couplings", "method": {"name": "r²SCAN", "program": "dft", "known_error": "In our tests on 74 crystals, 83 quadrupole couplings of various elements lay typically 10% from the measured ones, and within 25% four times in five, though small ones can be far off."}, "notes": ["The gradients are for atoms at rest. Vzz is the tensor's principal value of largest size. A coupling is the size of eQVzz/h, for the isotope's tabulated quadrupole moment Q (Stone, IAEA, INDC(NDS)-0833, 2021). A site's number counts its element's sites in the structure's order.", "Spin–orbit coupling is left out, which can move the gradients at and beside Sn. In our tests it moved some heavy elements' by next to nothing, and Bi's in Bi₂Se₃ by over half.", "The remaining notes are on the crystal's structure and ground state.", "r²SCAN puts grey tin, the reference for Sn, about 0.1 eV per atom too far below white tin, the metal (against the real difference in Mehl et al., arXiv:2010.07168). So a metal's formation energy can be about 0.1 eV too high for each Sn atom, as our fit to measured intermetallics also finds, with a wide scatter. That changes its energy above the hull only where elemental Sn is a competing phase."], "caution": "Some of these results are doubtful; see the notes after them.", "structure": {"cell": {"a": 3.281, "c": 12.711}, "sites": [["Nb", "2g", 0, 0, 0.364], ["Nb", "2h", "1/3", "2/3", 0.1834], ["Sn", "1a", 0, 0, 0], ["C", "2i", "2/3", "1/3", 0.2692], ["P", "1d", "1/3", "2/3", 0.5]], "relaxed_in": "r²SCAN", "starting_structure": "a calculated one from the Open Quantum Materials Database"}, "values": {"sites": {"Nb1": {"Vzz_1e21_V_per_m2": -1.55, "asymmetry": 0.0, "Vzz_axis": "along c", "isotope": "93Nb", "quadrupole_coupling_size_MHz": 12.0, "highest_NQR_line_MHz": 2.0}, "Nb2": {"Vzz_1e21_V_per_m2": 2.92, "asymmetry": 0.0, "Vzz_axis": "along c", "isotope": "93Nb", "quadrupole_coupling_size_MHz": 22.6, "highest_NQR_line_MHz": 3.76}, "Sn": {"Vzz_1e21_V_per_m2": -26.6, "asymmetry": 0.0}, "C": {"Vzz_1e21_V_per_m2": 0.28, "asymmetry": 0.0}, "P": {"Vzz_1e21_V_per_m2": -1.4, "asymmetry": 0.0}}}, "ground_state": {"method": "r²SCAN", "program": "dft", "energy_above_hull_meV_per_atom": 13, "magnetic_order": "none"}, "notes_on_the_results": {"notes": ["By Löwdin's projections, Nb1's d orbitals hold 4.17 electrons, and dxy + dx²−y² − (dxz + dyz)/2 − dz² is −0.01, with z along the axis of Vzz; Nb2's d orbitals hold 4.20 electrons, and dxy + dx²−y² − (dxz + dyz)/2 − dz² is −0.03, with z along the axis of Vzz. These counts move charge from anions to cations, so they compare only between sites with like neighbours, and to about 0.03 electron. A positive imbalance makes Vzz more positive, but uneven p orbitals, which aren't counted, often outweigh it.", "At Sn, C and P, a coarser mesh of k-points may change the gradient by up to a quarter, or by 0.04 × 10²¹ V/m² where it is small."]}, "run_times": {"this_property": ["r²SCAN single point with electric field gradients (8 atoms, 4,375 k-points): 15 s on 16 vCPUs (AMD EPYC).", "r²SCAN single point with electric field gradients (8 atoms, 1,805 k-points): 22 s on 4 vCPUs (AMD EPYC).", "r²SCAN single point (8 atoms, 900 k-points): 22 s on 4 vCPUs (AMD EPYC).", "Together these used 6.9 vCPU-minutes."]}}